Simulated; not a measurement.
{"formula": "Ca4MgIn5", "space_group": "P4/mmm", "property": "electric field gradients and quadrupole couplings", "method": {"name": "r²SCAN", "program": "dft", "known_error": "In our tests on 74 crystals, 83 quadrupole couplings of various elements lay typically 10% from the measured ones, and within 25% four times in five, though small ones can be far off."}, "notes": ["Spin–orbit coupling is left out, which can move the gradients at and beside In. In our tests it moved some heavy elements' by next to nothing, and Bi's in Bi₂Se₃ by over half."], "caution": "Some of these results are doubtful; see the notes after them.", "structure": {"cell": {"a": 3.726, "c": 19.491}, "sites": [["Ca", "2g", 0, 0, 0.1907], ["Ca", "2g", 0, 0, 0.3979], ["Mg", "1a", 0, 0, 0], ["In", "1d", 0.5, 0.5, 0.5], ["In", "2h", 0.5, 0.5, 0.0846], ["In", "2h", 0.5, 0.5, 0.2962]], "relaxed_in": "r²SCAN", "starting_structure": "a calculated one from the Alexandria database"}, "values": {"sites": null}, "ground_state": {"method": "r²SCAN", "program": "dft", "energy_above_hull_meV_per_atom": 46, "magnetic_order": "none"}, "notes_on_the_results": {"notes": ["The gradients are for atoms at rest. Vzz is the tensor's principal value of largest size, in 10²¹ V/m², and η its asymmetry. C_Q is the size of eQVzz/h, for ¹¹⁵In, which has spin 9/2 and Q = +772 mb (Stone, IAEA, INDC(NDS)-0833, 2021). A site's number counts its element's sites in the structure's order. None is given as a value, since a gradient at In didn't settle.", "The gradient at In1 didn't settle, since its Vzz of about +0.31 changes by 0.18 on a coarser mesh of k-points.", "At In2, Vzz = −3.58 along c (towards a neighbouring In) and η = 0, so ¹¹⁵In has C_Q = 66.8 MHz and its highest NQR line at 11.1 MHz. A coarser mesh of k-points changes it by 5%.", "At In3, Vzz = −4.06 along c and η = 0, so ¹¹⁵In has C_Q = 75.8 MHz and its highest NQR line at 12.6 MHz.", "By Löwdin's projections, In2's p orbital along the axis of Vzz holds 0.88 electrons, and the two across it 0.85 each on average; In3's p orbital along the axis of Vzz holds 0.85 electrons, and the two across it 0.76 each on average. These counts move charge from anions to cations, so they compare only between sites with like neighbours, and to about 0.03 electron. In our tests an imbalance of under 0.2 electron followed the gradient poorly.", "Vzz at other sites: Ca1 −0.50, Ca2 +0.11, Mg −0.27.", "At another element's site that isn't called unsure, a coarser mesh of k-points may change the gradient by up to a quarter, or by 0.04 × 10²¹ V/m² where it is small."]}, "run_times": {"this_property": ["r²SCAN single point with electric field gradients, 2 runs (10 atoms): 9 s (676 k-points) and 13 s (1,452 k-points) on 16 vCPUs (AMD EPYC).", "r²SCAN single point (10 atoms, 507 k-points): 27 s on 4 vCPUs (AMD EPYC).", "Together these used 7.7 vCPU-minutes."]}}